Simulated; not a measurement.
{"formula": "Rb2Li14Pb3O14", "space_group": "Immm", "property": "point defect", "of": {"defect": "Li vacancy", "site": ["Li", "16o", 0.2273, 0.344, 0.1345]}, "method": {"name": "HSE06 supercell at one k-point, with the atoms held where r²SCAN left them after a search in PBEsol, and corrected for its size", "program": "VASP 6.6.1, with our DFT code for the band gap and the permittivities, and pydefect 0.10.1 for the correction", "known_error": "This sort of defect wasn't checked systematically, but donors' levels deeper than 0.1 eV were 0.3 eV from measured ones on average, and anion vacancies' 0.5 eV; it binds localised holes less deeply than our study in r²SCAN, by up to 2 eV in the widest gaps."}, "notes": ["Only the nearest neighbours are listed, so longer bonds may be left out.", "The remaining notes are on the crystal's structure and ground state.", "The gap in r²SCAN is typically 20 to 30% too narrow, by our tests."], "caution": "Some of these results are doubtful; see the notes after them.", "structure": {"cell": {"a": 7.27, "b": 7.958, "c": 12.837}, "sites": [["Rb", "4e", 0.2671, 0, 0], ["Li", "4g", 0, 0.3421, 0], ["Li", "8l", 0, 0.3547, 0.2688], ["Li", "16o", 0.2273, 0.344, 0.1345], ["Pb", "2c", 0.5, 0.5, 0], ["Pb", "4i", 0, 0, 0.228], ["O", "4f", 0.2048, 0.5, 0], ["O", "8l", 0, 0.187, 0.3728], ["O", "8l", 0, 0.2184, 0.1289], ["O", "8m", 0.2915, 0, 0.2497]], "relaxed_in": "r²SCAN", "starting_structure": "a calculated one from the Materials Project"}, "values": {"host_band_gap_eV": 3.42, "stable_charges": [1, 0, -1], "further_charges_may_be_stable": true, "transition_levels": [{"charges": "+1/0", "above_valence_band_eV": 0.54, "below_conduction_band_eV": 2.88}, {"charges": "0/-1", "above_valence_band_eV": 0.89, "below_conduction_band_eV": 2.54}]}, "ground_state": {"method": "r²SCAN", "program": "our DFT code", "energy_above_hull_meV_per_atom": 0, "magnetic_order": "none"}, "notes_on_the_results": {"notes": ["Charges from +3 to −1 were calculated, in a supercell of 132 atoms whose images lie 10.8 Å apart. There, at one mean-value k-point, away from Γ, VASP relaxed 16 defect structures with PBEsol, and then, with r²SCAN, the best at each charge that the defect held. A relaxation stops, often at its first step in the second functional, once it is predicted to gain under 4 meV more in the first or 8 meV in the second, and that gain is counted. One that runs out of steps may have up to 50 meV left. The size correction (after Kumagai and Oba) uses a static permittivity of 8.5 to 14.4 by axis. Of three sites it is on the one that is lowest at a charge of −1, by 0.02 and 0.16 eV in PBEsol. Its other charges were started only there, and on another site its levels may differ.", "VASP then ran HSE06 on four of the defect's structures and on the perfect cell, with the atoms held. Those are the states that were stable in r²SCAN or might become so, and the hybrid hasn't tested any other charge. The valence-band top is the perfect cell's highest level, moved by r²SCAN's step from its k-point to the true top, and the gap of 3.4 eV is HSE06's by our DFT code. These values leave out spin–orbit coupling, which widens the ground state's gap by 0.02 eV.", "As the Fermi level rises through the gap, the defect's charge goes from +1 to 0, then −1. (+1/0) lies 0.54 eV above the valence-band top and 2.88 eV below the conduction-band bottom. (0/−1) lies 0.89 eV above the valence-band top and 2.54 eV below the conduction-band bottom.", "Counting from the valence-band top, the study from r²SCAN's energies, in the same gap, has (0/−1) at 1.37 eV. That study's energy at a charge of 0 isn't plain r²SCAN's, whose self-interaction tends to spread a carrier. The trapped hole's energy is taken from its orbital, as calculated in the same structure without that carrier.", "At a charge of −1, its 4 nearest O (at first 1.93 to 2.13 Å away) move about 0.2 Å outwards. At a charge of 0, with one unpaired electron and 81% of the atoms' spin on one O, its 4 nearest O (at first 1.93 to 2.13 Å away) move about 0.15 Å outwards. At a charge of +1, one O atom nearby moves 1.1 Å towards the site, and then has 1 O at 1.52 Å, while one other O atom moves 0.6 Å towards the site.", "With self-interaction taken out, the study in r²SCAN traps a hole 1.37 eV from the valence-band top, at a charge of 0. Methods can differ by half an eV or more on such a carrier, even on one structure.", "No starting structure put a second hole into the first one's distortion, so a state with two may lie lower than any here, which would deepen its level or add one.", "In the study in r²SCAN, the last hole at a charge of +1 is bound hardly more deeply, if at all, than one that traps itself in the perfect crystal, which gains 0.61 eV with its self-interaction avoided. So it may belong or pass to the host, and that charge may not be stable. In such a compound of Pb, HSE06's gap may be too wide as well as too narrow, and the levels' depths err with it."]}, "run_times": {"this_property": ["Our DFT code, r²SCAN single point (33 atoms, 32 k-points): 19 s on 4 vCPUs (AMD EPYC).", "Our DFT code, HSE06 single point with band energies (33 atoms, 32 k-points, bands at 2 k-points): 2.3 min on 16 vCPUs (AMD EPYC).", "Our DFT code, r²SCAN single point with band energies (33 atoms, 4×4×4 k-mesh, bands at 4 k-points): 7 s on 16 vCPUs (AMD EPYC).", "Our DFT code, r²SCAN DFPT Γ-point phonons, permittivity and Born charges with their ground state (33 atoms, 48 k-points, further k-points of its own for the field's response): 89 s on 16 vCPUs (AMD EPYC).", "pydefect, finite-size charge corrections, 25 runs: 2 to 7 s each on 4 vCPUs (AMD EPYC), summing to 76 s.", "Its runs, timed or not, include those on the perfect crystal, and the semilocal search for the defect's structures."]}}